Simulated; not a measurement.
{"formula": "Ca2CuZn2P3", "space_group": "P6_3/mmc", "property": "relaxed structure and formation energy", "method": {"name": "r²SCAN", "program": "dft", "known_error": "On compounds other than oxides and halides in our tests, it missed measured formation enthalpies by 0.06 eV per atom and volumes by 1.6% on average. Its competing phases and elements may have used any of our builds. Put on one zero, their energies agreed within 0.13 meV per atom in nine of ten, but about one magnetic run in fifty ended in another state."}, "notes": ["A learned potential took the relaxation's first steps, and DFT finished it. No distortion of lower symmetry was looked for, except any that an order of spins or orbitals brings, so the crystal may be unstable against one.", "The hull is built from a list of measured and predicted phases of these elements, in the same method. Most of those were relaxed by a learned potential and then loosely by DFT, which in a few left the potential's cell as it was.", "In our tests the cohesive energies of 22 transition metals missed by 0.4 eV per atom on average, and a compound carries its elements' errors in proportion.", "A label such as P1 counts that element's sites, in the structure's order.", "Our list of phases has no other structure of this formula, so none was compared."], "caution": "Some of these results are doubtful; see the notes after them.", "structure": {"cell": {"a": 4.015, "c": 21.465}, "sites": [["Ca", "4e", 0, 0, 0.1586], ["Cu", "2c", "1/3", "2/3", 0.25], ["Zn", "4f", "1/3", "2/3", 0.5424], ["P", "2d", "1/3", "2/3", 0.75], ["P", "4f", "1/3", "2/3", 0.0749]], "relaxed_in": "r²SCAN", "before_relaxation": {"source": "a measured one from the Crystallography Open Database", "space_group": "P6_3/mmc", "cell": {"a": 4.048, "c": 21.466}, "sites": [["Ca", "4e", 0, 0, 0.1582], ["Cu", "2c", "1/3", "2/3", 0.25], ["Zn", "4f", "1/3", "2/3", 0.5421], ["P", "2d", "1/3", "2/3", 0.75], ["P", "4f", "1/3", "2/3", 0.076]]}}, "values": {"formation_energy_eV_per_atom": -0.906, "energy_above_hull_meV_per_atom": 0, "cohesive_energy_eV_per_atom": 3.55, "band_gap_eV": 0.43, "gap_is_direct": false, "least_direct_gap_eV": 0.74, "density_g_per_cm3": 4.07, "volume_Å3_per_atom": 18.73, "magnetic_order": "none", "dimensions_of_bonding": 3, "is_polar": false, "nearest_neighbours_Å": {"Cu–P": 2.32, "Zn–P": 2.42, "Ca–P": 2.93}, "neighbours": {"Ca": "6 P (3 at 2.93 and 3 at 3.04 Å) and 3 Cu at 3.04 Å [CaP₆ octahedron, angles 83 to 95°]", "Cu": "3 P at 2.32 Å [CuP₃ trigonal plane]", "Zn": "4 P (3 at 2.42 and 1 at 2.52 Å) and 3 Zn at 2.95 Å [ZnP₄ tetrahedron]", "P1": "3 Cu at 2.32 Å and 6 Ca at 3.04 Å", "P2": "4 Zn (3 at 2.42 and 1 at 2.52 Å) and 3 Ca at 2.93 Å"}, "shortest_distances_of_other_pairs_Å": {"Ca–Zn": 3.4, "Ca–Ca": 3.93}, "lowest_mixture_of_other_formulas": [{"formula": "Ca3Cu2Zn2P4", "space_group": "P-3m1", "share_of_atoms": 0.688, "formation_energy_eV_per_atom": -0.931, "structure_is_from": "the Materials Project"}, {"formula": "CaZn2P2", "space_group": "P-3m1", "share_of_atoms": 0.312, "formation_energy_eV_per_atom": -0.847, "structure_is_from": "the Materials Project"}], "energy_above_that_mixture_meV_per_atom": -1}, "measured": ["Measured at an unlisted temperature: a = 4.048 Å and c = 21.466 Å (Frik and Mewis, Zeitschrift für anorganische und allgemeine Chemie 625, 126, 1999; COD 1521054). The relaxed volume is 1.6% smaller. In the measured cell, the relaxed fractional coordinates put every atom within 0.03 Å of its measured place.", "Measured: volume 19.04 Å³/atom (diffraction)."], "notes_on_the_results": {"notes": ["With a gap as narrow as this crystal's, r²SCAN can put the wrong valley lowest, as it does in Ge.", "Through its 6 P, Ca shares a face with 1 Ca, edges with 6 Ca, 3 Cu and 3 Zn, and corners with 6 Ca (Ca–P–Ca 135°), 3 Cu and 6 Zn. Through its 3 P, Cu shares edges with 6 Ca, and corners with 6 Ca and 6 Cu (Cu–P–Cu 120°). Through its 4 P, Zn shares edges with 3 Ca and 3 Zn, and corners with 6 Ca and 6 Zn (Zn–P–Zn 112°).", "The formation energy is relative to fcc Ca, fcc Cu, hcp Zn and black P (measured enthalpies usually start from red P or else from white P, which lies higher).", "The relaxed crystal is itself among the listed phases, one from the Materials Project, and the Materials Project or the COD lists a sample in its space group.", "No moments survive from a start with parallel spins.", "The band gap is indirect, from Γ to M. The least direct gap lies at Γ.", "In r²SCAN, a gap as narrow as this crystal's is often half the real one, or less."]}, "run_times": {"relaxation_and_ground_state": ["r²SCAN single point, 3 runs (16 atoms): from 13 s (162 k-points) to 16 s (200 k-points) on 4 vCPUs (AMD EPYC), summing to 45 s.", "r²SCAN relaxation (16 atoms, 98 k-points, 4 steps): 7 s on 16 vCPUs (AMD EPYC).", "r²SCAN single point with band energies (16 atoms, 128 k-points, bands at 67 k-points): 14 s on 16 vCPUs (AMD EPYC).", "r²SCAN single point with band energies (16 atoms, 128 k-points, bands at 18 k-points): 15 s on 4 vCPUs (AMD EPYC).", "Together these used 9.6 vCPU-minutes."]}}